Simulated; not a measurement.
{"formula": "Cu2TiF8", "space_group": "C2/m", "property": "a calculation that gave no result", "of": {"calculation": "magnetocrystalline anisotropy", "settings": {"functional": "r2SCAN", "self-consistent": false}}, "method": {"name": "magnetocrystalline anisotropy, for the crystal as relaxed in r²SCAN+U (U = 3 eV on Cu and 1.4 eV on Ti)", "program": "dft"}, "notes": ["The remaining notes are on the crystal's structure and ground state.", "In our tests on five chlorides and bromides, the gap in r²SCAN with a U was up to 1.5 eV too narrow. We have tested no fluoride, whose gap may be several eV too narrow.", "r²SCAN+U can choose the wrong magnetic order, or give one to a crystal that really has none."], "caution": "The crystal's structure or ground state is in some doubt; see the notes after the results.", "structure": {"cell": {"a": 8.743, "b": 6.707, "c": 4.447, "beta": 92.38}, "sites": [["Cu", "4i", 0.3816, 0, 0.7397], ["Ti", "2a", 0, 0, 0], ["F", "4i", 0.1656, 0, 0.7385], ["F", "4i", 0.4057, 0, 0.2523], ["F", "8j", 0.1037, 0.1979, 0.2227]], "relaxed_in": "r²SCAN+U (U = 3 eV on Cu and 1.4 eV on Ti)", "starting_structure": "a calculated one from the Alexandria database"}, "ground_state": {"method": "r²SCAN+U", "program": "dft", "energy_above_hull_meV_per_atom": 45, "magnetic_order": "antiferromagnetic", "kind_of_order_is_decided_in_this_method": false}, "notes_on_the_results": {"notes": ["The anisotropy is not settled, since second variation couldn't be solved, and self-consistent runs alone aren't made for an order of so low a symmetry. The finest k-mesh has 60 points, with a smearing of 0.05 eV.", "The remaining notes are on the crystal's structure and ground state.", "The magnetic order is undecided, since the lowest states are too close to rank with confidence.", "The gap depends on the order: in r²SCAN+U and on the same k-points, another state, with a net moment of 2.0 μB per formula unit, has a gap that is 0.27 eV narrower."]}, "run_times": {"this_calculation": ["r²SCAN single point with force-theorem magnetic anisotropy, stopped by an error (22 atoms, 32 k-points, spin-polarised): 39 s on 16 vCPUs (AMD EPYC).", "r²SCAN single point, 2 runs (22 atoms, spin-polarised): 22 s (32 k-points) and 24 s (60 k-points) on 16 vCPUs (AMD EPYC).", "pymatgen, Ewald sums of magnetic dipoles: 1 s on 4 vCPUs (AMD EPYC).", "Together these used 23 vCPU-minutes."]}}